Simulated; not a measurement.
{"formula": "Li2TlNpO6", "space_group": "R3", "property": "spin–orbit splittings at the band edges", "method": {"name": "r²SCAN with spin–orbit coupling", "program": "dft", "known_error": "In our tests on 11 semiconductors with no atom heavier than tellurium, r²SCAN's split-off energies were typically 5% under the measured ones (in Carrier and Wei, arXiv:cond-mat/0403409), while its gaps are usually too narrow, and its spin splittings have had only one test against measurement (Sakano et al., arXiv:1205.3005)."}, "notes": ["The bands, and so the gap, were made self-consistent with spin–orbit coupling, with no atom moved.", "Coordinates of k are in the reciprocal axes of the conventional cell.", "The remaining notes are on the crystal's structure and ground state.", "Where empty 5f levels set the gap, that in r²SCAN can be far narrower than a hybrid functional's, and we haven't tested it against measurement.", "With spin–orbit coupling a gap in r²SCAN is usually too narrow, so it needn't be nearer the real one than the gap without."], "caution": "Some of these results are doubtful; see the notes after them.", "structure": {"cell": {"a": 5.347, "c": 14.647}, "sites": [["Li", "3a", 0, 0, 0], ["Li", "3a", 0, 0, 0.4819], ["Tl", "3a", 0, 0, 0.2098], ["Np", "3a", 0, 0, 0.7034], ["O", "9b", 0.0074, 0.7047, 0.6199], ["O", "9b", 0.005, 0.3563, 0.4426]], "relaxed_in": "r²SCAN", "starting_structure": "a calculated one from the Alexandria database"}, "values": {"r²SCAN_gap_without_the_coupling_eV": 1.17, "r²SCAN_gap_with_the_coupling_eV": 0.89, "valence_top_at": "near k = (0.45, −0.04, 0.58)", "conduction_bottom_at": "near k = (0.08, 0.02, 1.5)", "valence_spin_splitting_meV": 36, "valence_spin_splitting_coefficient_α_eV_Å": 0.17, "conduction_spin_splitting_meV": 22, "conduction_spin_splitting_coefficient_α_eV_Å": 0.09}, "ground_state": {"method": "r²SCAN", "program": "dft", "energy_above_hull_meV_per_atom": 90, "magnetic_order": "none"}, "notes_on_the_results": {"notes": ["r²SCAN's gap with the coupling, 0.89 eV, is well under HSE06's with spin–orbit coupling, 2.24, which can make the spin splittings many times too large.", "Without the coupling, neither edge is a threefold level that lies clear of the other bands, so no split-off energy is given.", "Spins at the valence edge: the band's two branches lie 36 meV apart. The edge lies 0.116 Å⁻¹ from the zone-boundary point k = (0.5, 0, 0.5), where time reversal makes them meet, and 9.3 meV higher than the band there. Near that point they part by 2αk, with a linear coefficient α of 0.17 eV Å roughly along [2 3 0], 0.08 roughly along [3 0 1], and next to nothing at right angles to both. The spins keep mostly to one axis, roughly along [1 3 0]. Their component along it makes up 92% of their squared length, with each direction of k weighted by its splitting squared. The points that are equivalent to it, or nearly, have other axes, and over them all the share is 45%. Rashba's pattern makes up 16% of the spins' squared length, with the same weights.", "Spins at the conduction edge: the band's two branches lie 22 meV apart. The edge lies 0.130 Å⁻¹ from the zone-boundary point k = (0, 0, 1.5), where time reversal makes them meet, and 5.9 meV lower than the band there. Near that point they part by 2αk, with a linear coefficient α of 0.09 eV Å across [0 0 1] and under 0.05 along it. The spins point towards the point or away from it, in a radial pattern. Their component along any one axis makes up at most 35% of their squared length, with each direction of k weighted by its splitting squared. Rashba's pattern makes up 8% of the spins' squared length, with the same weights."]}, "run_times": {"this_property": ["r²SCAN+SOC single point with band energies (10 atoms, 98 k-points, with a search for the band edges over many further k-points): 85 s on 16 vCPUs (Intel Xeon)."]}}